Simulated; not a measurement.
{"film": "amorphous In–Zn oxide (In:Zn = 1:2)", "defect": "one added H", "method": "Plane-wave PAW DFT in VASP 6.6.1, with the potentials In_d, Ga_d_GW, Zn, O and H, at 450 eV, in a periodic amorphous cell of about 72 metal atoms, made self-consistent at the one k-point (¼, ¼, ¼). Each run begins with a rough one in PBEsol, which in a charged cell gives a BRMIX warning, as it starts from neutral atoms. Every run is a single point at a structure that r²SCAN relaxed in our DFT code, in a cell that a learned potential had quenched. A defect's structure is a minimum from a search about one site. It needn't be the lowest there, nor its charge the stable one. The cell has one defect for about 100 O, and a uniform background cancels any charge. Its O are matched to the perfect film's by the least movement, which also names any vacant site, and a distance from the defect is from the nearest of that site and its H. r²SCAN and LAK are meta-GGAs, and HSE06 is a screened hybrid. A hyperfine coupling, as ESR or ENDOR sees it, is between the cell's one unpaired electron and a nucleus, with the atoms at rest, scalar relativity and no spin–orbit coupling. It has an isotropic (Fermi contact) part and a dipolar one, and its principal values include both. The core's polarisation is included for O, and left out for the metals. The nuclear g-factors are 5.586 for ¹H, −0.758 for ¹⁷O, 1.231 for ¹¹⁵In, 1.344 for ⁶⁹Ga and 0.350 for ⁶⁷Zn, from PySCF's table. An atom's spin is that within its own sphere, so the atoms' spins add up to less than one, and H's small sphere holds only about 37% of a neutral H atom's. The spread is the share of the atoms over which the spin lies, by the participation ratio of their spins' sizes. The pattern's standard deviation is that in field of all the ESR lines together, resolved splittings included, from the couplings of all the cell's In, Ga and H, taken as those isotopes, over all directions, at a g of 2 and in a much greater field. It isn't one line's width, and where one nucleus gives most of it, ESR may see separate lines. In, Ga and Zn count as bonded to O within 2.65, 2.35 and 2.5 Å, and to H within 2.45, 2.2 and 2.25, and H to O within 1.3.", "film's_making": "The film is modelled by 7 cubic, periodic and stoichiometric cells of 156 atoms, with no surface and no hydrogen of their own. A learned potential cooled each from a melt, at 10 K/ps from 1,900 to 700 K, at no pressure. 1 more of this film's cells was dropped for beginning to crystallise. r²SCAN relaxed the cells to zero pressure, though a cube keeps a shear stress of about 1 GPa, and aged them: it put a vacancy (neutral, and +2) or a proton at each O, or a hydride beside each metal atom, relaxed, undid that and relaxed again, and kept any form that was over 0.04 eV lower with no O–O or metal–metal bond. A wider search can still find lower ones. A sputtered or ALD film isn't made so, and its structure may differ.", "known_errors": "Such a form is almost never the stable one, and many sites have none. Of about 2,100, 99% lay over the mean of the two neighbouring charges in HSE06, and a neutral H atom by 1.7 to 3.2 eV. In eight small radicals in r²SCAN, each element's largest principal values were on average within 3% of those of PySCF with all electrons. In another, whose spin lies in a p orbital of O, r²SCAN's isotropic part there was 50% too large, and HSE06's 4%. At a Zn with spin in its d shell, the core's term that is left out can exceed the isotropic coupling. In six defects' cells in r²SCAN, four k-points moved the largest isotropic coupling by at most 3%, though in three the gap closed, so a larger cell, which wasn't tried, might not hold the electron so. LAK's and HSE06's values are at r²SCAN's structure, and would differ at their own. No second code has repeated a film.", "lab_check": "Against the largest principal values at ten nuclei, of interstitial Zn in ZnSe, H in CaF₂, muonium in MgO and the radicals ZnH, GaO and InO, HSE06's median miss was 5%, with eight within 30%, which passes our bars of 15% and three quarters. r²SCAN's was 5%, and LAK's 6%. But the only Ga and In among them, in GaO and InO, were 46 and 68% too small in HSE06, 30 and 44% in r²SCAN, and 10 and 12% in LAK. We found no measured coupling of a vacancy, or in a film.", "series": "Hyperfine couplings: added H atoms in amorphous In–Zn oxide (In:Zn = 1:2)", "cell": {"name": "cell 5, site 127", "atoms_with_no_defect": "In24 Zn48 O84", "side_Å": 12.48, "film's_density_g/cm³": 6.17}, "charge": "0", "hydrogen_is": "H on metal", "about_this_form": ["This form is a minimum in r²SCAN, but not in HSE06. Relaxing it in HSE06 in our DFT code led to another structure, with a move of 1.7 Å and a formation energy about 2.3 eV lower, whose highest electron lies in the conduction band. All values here, HSE06's included, are at r²SCAN's structure."], "electrons": "one fewer than O²⁻, OH⁻, H⁻ and H₂ need, as with a neutral H atom or a hole on O", "spin's_spread": {"r²SCAN": 0.058, "LAK": 0.059, "HSE06": 0.042}, "atom_with_the_most_spin_in_its_sphere": {"r²SCAN": "O 102", "LAK": "O 102", "HSE06": "O 102"}, "nuclei,_which_are_any_H_and_the_atoms_with_the_most_spin_or_contact_density": [{"nucleus": "¹H of atom 156", "neighbours_(and_how_many_O_each_metal_has)": "Zn at 1.79 Å (4 O), Zn at 1.97 Å (4 O), In at 2.18 Å (5 O); nearest O at 2.37 and 2.52 Å", "spin_in_s,_p_and_d": {"r²SCAN": "0.156 0.000 0.000", "LAK": "0.150 0.000 0.000", "HSE06": "0.195 0.000 0.000"}, "isotropic_coupling_MHz": {"HSE06": 745}, "principal_values_MHz": {"HSE06": [743, 744, 748]}}, {"nucleus": "¹⁷O of atom 102", "neighbours_(and_how_many_O_each_metal_has)": "Zn at 1.94 Å (4 O), Zn at 1.94 Å (4 O), Zn at 1.99 Å (4 O), In at 2.35 Å (6 O)", "from_the_defect_Å": 2.37, "in_the_perfect_film": "Zn at 1.90 Å (4 O), Zn at 1.92 Å (4 O), Zn at 2.03 Å (4 O), In at 2.35 Å (6 O)", "moved_from_there_Å": 0.17, "spin_in_s,_p_and_d": {"r²SCAN": "0.005 0.173 0.000", "LAK": "0.005 0.181 0.000", "HSE06": "0.005 0.199 0.000"}, "isotropic_coupling_MHz": {"HSE06": -31}, "principal_values_MHz": {"HSE06": [7, 7, -106]}}, {"nucleus": "¹⁷O of atom 130", "neighbours_(and_how_many_O_each_metal_has)": "Zn at 1.97 Å (4 O), Zn at 2.14 Å (4 O), In at 2.25 Å (6 O), In at 2.34 Å (5 O), In at 2.62 Å (6 O)", "from_the_defect_Å": 2.53, "in_the_perfect_film": "Zn at 1.99 Å (4 O), Zn at 2.05 Å (4 O), In at 2.26 Å (6 O), In at 2.26 Å (5 O)", "moved_from_there_Å": 0.14, "spin_in_s,_p_and_d": {"r²SCAN": "0.002 0.078 0.000", "LAK": "0.002 0.079 0.000", "HSE06": "0.003 0.087 0.000"}, "isotropic_coupling_MHz": {"HSE06": -16.5}, "principal_values_MHz": {"HSE06": [-0.2, 0.2, -49.5]}}, {"nucleus": "⁶⁷Zn of atom 63", "neighbours": "O at 1.93, 1.94, 2.07 and 2.08 Å; H at 1.79 Å; nearest metal Zn at 2.99 Å", "from_the_defect_Å": 1.79, "in_the_perfect_film": "O at 1.92, 1.94, 2.03 and 2.05 Å; nearest metal Zn at 3.01 Å", "moved_from_there_Å": 0.12, "spin_in_s,_p_and_d": {"r²SCAN": "-0.012 -0.002 0.074", "LAK": "-0.012 -0.004 0.079", "HSE06": "-0.014 0.000 0.066"}, "isotropic_coupling_MHz": {"HSE06": -62.2}, "principal_values_MHz": {"HSE06": [-51.1, -57.8, -77.7]}}, {"nucleus": "⁶⁷Zn of atom 28", "neighbours": "O at 1.94, 1.97, 2.00 and 2.14 Å; H at 1.97 Å; nearest metal Zn at 2.86 Å", "from_the_defect_Å": 1.97, "in_the_perfect_film": "O at 1.90, 1.97, 1.99 and 2.05 Å; nearest metal Zn at 2.84 Å", "moved_from_there_Å": 0.14, "spin_in_s,_p_and_d": {"r²SCAN": "-0.007 -0.005 0.028", "LAK": "-0.007 -0.006 0.028", "HSE06": "-0.008 -0.006 0.025"}, "isotropic_coupling_MHz": {"HSE06": -35.9}, "principal_values_MHz": {"HSE06": [-31.6, -34.8, -41.5]}}, {"nucleus": "¹¹⁵In of atom 21", "neighbours": "O at 2.07, 2.09, 2.15, 2.34 and 2.36 Å; H at 2.18 Å; nearest metal Zn at 3.11 Å", "from_the_defect_Å": 2.18, "in_the_perfect_film": "O at 2.06, 2.07, 2.07, 2.26 and 2.33 Å; nearest metal Zn at 3.08 Å", "moved_from_there_Å": 0.15, "spin_in_s,_p_and_d": {"r²SCAN": "-0.006 -0.003 0.007", "LAK": "-0.006 -0.003 0.006", "HSE06": "-0.009 -0.004 0.008"}, "isotropic_coupling_MHz": {"HSE06": -244}, "principal_values_MHz": {"HSE06": [-233, -249, -251]}}, {"nucleus": "¹¹⁵In of atom 10", "neighbours": "O at 2.09, 2.15, 2.20, 2.25, 2.33 and 2.35 Å; nearest metal Zn at 3.20 Å", "from_the_defect_Å": 3.96, "in_the_perfect_film": "O at 2.09, 2.16, 2.21, 2.24, 2.35 and 2.36 Å; nearest metal Zn at 3.19 Å", "moved_from_there_Å": 0.08, "spin_in_s,_p_and_d": {"r²SCAN": "-0.001 -0.001 0.001", "LAK": "-0.002 -0.002 0.001", "HSE06": "-0.002 -0.001 0.001"}, "isotropic_coupling_MHz": {"HSE06": -44.2}, "principal_values_MHz": {"HSE06": [-43.9, -44.2, -44.5]}}], "ESR_pattern's_standard_deviation_mT": {"whole": {"r²SCAN": 22.3, "LAK": 19.9, "HSE06": 29.0}, "without_the_nucleus_that_adds_most": {"r²SCAN": 12.4, "LAK": 12.0, "HSE06": 14.6}}, "run_times": ["r²SCAN single point with spin, and hyperfine couplings, in VASP (157 atoms): 1,188 s on 16 vCPUs (Intel Xeon).", "LAK single point with spin, and hyperfine couplings, in VASP (157 atoms): 2,902 s on 16 vCPUs (AMD EPYC).", "HSE06 single point with spin, and hyperfine couplings, in VASP (157 atoms): 3,019 s on 32 vCPUs (Intel Xeon)."]}